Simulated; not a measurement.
{"fragment": "HCOO", "formula": "CHO2", "covered_by": "acac*, 5 in the cell, or 3.1 a nm²", "abbreviations": {"acac": "acetylacetonate, C5H7O2"}, "face": "Ir(111)", "about": "Part of a network of reactions for the thermal atomic layer deposition of Ir on itself. The slab was cut from the crystal at rev-vdW-DF2's lattice (a = 3.859 Å), and is 11.1 Å thick, with its lowest 67% of atoms held. In rev-vdW-DF2's tests of this slab with Cl, CO and an adatom, a finer k-mesh than the energies' moved an energy of adsorption by up to 0.02 eV (1.0%), a wider cell (where the site was the same) by 0.05 eV (2.3%), and more held layers by 0.06 eV (2.9%), where the percentages are of those energies' mean size.", "method": "Plane-wave PAW DFT in our DFT code. rev-vdW-DF2 made the structures and vibrations, from starts that learned potentials proposed, and r²SCAN+rVV10, optB88-vdW and RPBE are single points on those structures. optB88-vdW is close kin to rev-vdW-DF2, so their agreement shows little. RPBE has no dispersion, so it binds large fragments too weakly, to the slab and to each other. A star marks what is adsorbed. Energies are electronic, with no zero-point energy unless they say so. PET-MAD ran with D3 dispersion. The slab is Ir150, with its lowest 100 atoms held, in a cell of 1.61 nm² by 30 Å, with a dipole correction. Its k-mesh is 2×2 shifted for structures and 3×3 shifted for energies, which are extrapolated from a Gaussian smearing of 0.2 eV. Each energy had a search for lower electronic states. rev-vdW-DF2's also tested for a magnet, and the other methods have spin only where it found one. In a bond or a structure the slab's atoms are marked (s) and the layer's (l), and z is from the slab's highest atom under the layer alone. Atoms count as bonded within 1.22 times the sum of their covalent radii plus 0.1 Å, and hollows of different stacking aren't told apart. Wavenumbers are with the slab held still, so by the reduced mass the stretch of a bond to one of its atoms is too low, by up to about half where that atom is much the lighter. The layer is held still too, so the stretch of a heavy atom's bond to one of its light atoms can be several times too low. The layer's copies are spectators, and whatever the equation names is added to them. Every structure has that same count, which stay whole on the slab but are arranged anew, and its energy is taken against the layer alone, as its own search arranged it, which needn't be the lowest way. What is added can squeeze the spectators into the rest of a small cell, which can cost more than on a wide face at this coverage. Only a metal atom that is added, bare or in a complex, may bond to spectators, and not if one of its ligands is their like. Any other bond to one counts as another species, and so as another step. Whether such a layer would form, or last at a process's temperature, isn't tested here.", "the_layer_alone_in_rev-vdW-DF2": {"copies_by_their_bonds": {"C to 1 Ir; O to 1 Ir (×2)": 3, "C to 1 Ir (×2); O to 1 Ir (×2)": 2}}, "known_errors": ["Against 9 binding energies of H, O and small molecules on Ru, Rh and Ir, derived from measurements, the mean absolute error was 0.33 eV (29% of the mean size) in rev-vdW-DF2, 0.49 (43%) in r²SCAN+rVV10, 0.33 (29%) in optB88-vdW and 0.29 (25%) in RPBE. In rev-vdW-DF2, all of them were too strong. RPBE's error is mostly that of NH₃ and two alkanes, which it binds too weakly or not at all. In rev-vdW-DF2, 7 differences between them of over 0.2 eV (0.61 on average) were 25% off, and 100% had the right sign. So rev-vdW-DF2 missed our pass mark (0.2 eV and 25%, with differences under 50% off and 85% right in sign). Trends between faces are barely tested. No measured case had a halogen, a precursor or a large ligand, or was on Mo or a compound.", "That check is of clean faces. Among spectators only two values were checked, water's binding among O on Ru and CO's barrier to burning among O on Rh (with 0.44 of a layer, against the measured 0.5), and the mean absolute error was 0.18 eV (20% of the mean size) in rev-vdW-DF2, 0.33 (37%) in r²SCAN+rVV10, 0.18 (21%) in optB88-vdW and 0.27 (30%) in RPBE. These are too few for a pass.", "A lower arrangement may exist. A fragment that is no step's reactant has seldom had such a start.", "Of 161 random states and tops on covered faces, a search twice as long from another seed found one lower by over 0.1 eV for 29 (18%), by 1.12 eV at most, and only a higher one for 25. It found one for 1 of the 2 that had none.", "In 14 random cases with no spin in the narrower cells, VASP's r²SCAN+rVV10 gave the saddles' heights over their two ends within 0.008 eV of this program's on average (1.0% of their mean size), and 0.04 eV at worst."], "search": "The learned potential PET-MAD relaxed 69 starts, and then 32 changes to the lowest. Some were set aside, as it bonded to a spectator (2 starts); a spectator broke up (1 start); two spectators came within bonding distance (1 start). Another learned potential relaxed the lowest again. DFT relaxed 4 of the proposed structures.", "reaction": "2 H2O(g) + CH4(g) → HCOO* + 3.5 H2(g)", "its_energy_eV": {"covered": {"rev-vdW-DF2": 1.43, "r²SCAN+rVV10": 1.34, "optB88-vdW": 1.4, "RPBE": 3.08, "range": "1.74 eV, 96% of their mean size (0.09 eV without RPBE)", "signs": "agree"}, "clean": {"rev-vdW-DF2": 1.11, "r²SCAN+rVV10": 1.13, "optB88-vdW": 0.99, "RPBE": 2.03}}, "rise_from_the_clean_face_eV": {"rev-vdW-DF2": 0.32, "r²SCAN+rVV10": 0.21, "optB88-vdW": 0.41, "RPBE": 1.05, "range": "0.84 eV, 169% of their mean size (0.20 eV without RPBE)", "signs": "agree"}, "in_rev-vdW-DF2": {"bonded": "O to 1 Ir (×2)", "bonded_on_the_clean_face": "O to 1 Ir (×2)", "bonds_to_the_slab_Å": {"O1–Ir(s)": [2.14], "O4–Ir(s)": [2.13]}, "own_bonds_Å": {"O1–C2": 1.26, "C2–H3": 1.11, "C2–O4": 1.26}, "bader_charge_e": -0.56, "bader_charges_e": {"O1": -1.1, "C2": 1.6, "H3": 0.04, "O4": -1.1}, "work_function_eV": {"the_layer_alone": 3.24, "with_it": 3.15}, "wavenumbers_cm-1": "139 184 218 296 342 365 768 928 1306 1338 1528 2911", "to_the_nearest_spectators_Å": ["O4–H(l) 2.37", "O1–C(l) 2.40", "O4–C(l) 2.55"], "structure_Å": "O1 0.00 0.00 2.00; C2 0.63 0.95 2.54; H3 0.72 0.90 3.64; O4 1.15 1.95 1.98; Ir(s) -0.20 -0.21 -0.13; Ir(s) 1.15 2.15 -0.14; H(l) -0.37 3.72 2.42; C(l) -2.14 -0.85 2.68; C(l) 3.14 3.43 2.58"}, "notes": ["Some of the clean face's values are from a cell of another width."], "run_times": ["a search for a fragment's layers with the learned potential PET-MAD (276 atoms): 7,503 s on 16 vCPUs (AMD EPYC).", "anneals by molecular dynamics, and relaxations with a learned potential, and not DFT (220 atoms): 168 s on one shared H100.", "relaxations with a learned potential, and not DFT, 2 runs (220 to 224 atoms): 3 to 5 s each on one shared H100.", "rev-vdW-DF2 relaxation of a slab in our DFT code, 9 runs (220 to 224 atoms): 433 to 1,259 s each on 16 vCPUs (AMD EPYC, Intel Xeon).", "a run of our DFT code that needed more memory (220 atoms): 724 s on 32 vCPUs (AMD EPYC).", "rev-vdW-DF2 single point on a slab in our DFT code, with a search for lower electronic states (220 atoms): 925 s on 60 vCPUs (Intel Xeon).", "a search for a fragment's poses with the learned potential PET-MAD (154 atoms): 1,122 s on 16 vCPUs (Intel Xeon).", "a search for a fragment's poses among spectators with the learned potential PET-MAD (224 atoms): 1,459 s on 16 vCPUs (AMD EPYC).", "rev-vdW-DF2 single point on a slab in our DFT code, with a search for lower electronic states, 2 runs (220 to 224 atoms): 2,156 to 3,268 s each on 32 vCPUs (Intel Xeon).", "r²SCAN+rVV10 single point on a slab in our DFT code, with a search for lower electronic states, 2 runs (220 to 224 atoms): 432 to 532 s each on 32 vCPUs (AMD EPYC).", "optB88-vdW single point on a slab in our DFT code, with a search for lower electronic states, 2 runs (220 to 224 atoms): 133 to 193 s each on 32 vCPUs (AMD EPYC, Intel Xeon).", "RPBE single point on a slab in our DFT code, with a search for lower electronic states, 2 runs (220 to 224 atoms): 128 to 224 s each on 32 vCPUs (AMD EPYC, Intel Xeon).", "rev-vdW-DF2 single point on a slab in our DFT code, with a search for lower electronic states (220 atoms): 176 s on 16 vCPUs (AMD EPYC).", "rev-vdW-DF2 force constants of an adsorbate by finite differences in our DFT code (224 atoms): 1,791 s on 16 vCPUs (Intel Xeon)."]}